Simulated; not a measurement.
{"fragment": "CH3CH2CH2CH", "formula": "C4H8", "face": "Ru(0001)", "about": "Part of a network of reactions for the thermal atomic layer deposition of Ru on itself. The slab was cut from the crystal at rev-vdW-DF2's lattice (a = 2.711, c = 4.276 Å), and is 6.4 Å thick, with its lowest 50% of atoms held. In rev-vdW-DF2's tests of this slab with Cl, CO and an adatom, a finer k-mesh than the energies' moved an energy of adsorption by up to 0.01 eV (0.5%), a wider cell (where the site was the same) by 0.01 eV (0.6%), and more held layers by 0.07 eV (3.3%), where the percentages are of those energies' mean size.", "method": "Plane-wave PAW DFT. rev-vdW-DF2 made the structures and vibrations, from starts that learned potentials proposed, and r²SCAN+rVV10, optB88-vdW and RPBE are single points on those structures. optB88-vdW is close kin to rev-vdW-DF2, so their agreement shows little, and RPBE has no dispersion, so it binds large fragments too weakly. A star marks what is adsorbed. Each fragment is alone in its cell on a clean face, where a film that grows is crowded and rough. Energies are electronic, with no zero-point energy unless they say so. The slab is Ru64, with its lowest 32 atoms held, in a cell of 1.02 nm² by 25 Å, with a dipole correction. Its k-mesh is 2×2 shifted for structures and 3×3 shifted for energies, which are extrapolated from a Gaussian smearing of 0.2 eV. Each energy had a search for lower electronic states. rev-vdW-DF2's also tested for a magnet, and the other methods have spin only where it found one. Free molecules and solids were relaxed in rev-vdW-DF2 too, in cells and meshes of their own, and each method has one cutoff for them and the slab. Atoms count as bonded within 1.22 times the sum of their covalent radii plus 0.1 Å, and hollows of different stacking aren't told apart. Wavenumbers are with the slab held still, so by the reduced mass the stretch of a bond to one of its atoms is too low, by up to about half where that atom is much the lighter.", "search": "The learned potential PET-MAD relaxed 56 starts, which were made by docking it at random sites. It then tried 32 changes to the lowest. Another learned potential relaxed 96 more starts. DFT relaxed 5 of the proposed structures.", "known_errors": ["Against 9 binding energies of H, O and small molecules on Ru, Rh and Ir, derived from measurements, the mean absolute error was 0.33 eV (29% of the mean size) in rev-vdW-DF2, 0.49 (43%) in r²SCAN+rVV10, 0.33 (29%) in optB88-vdW and 0.29 (25%) in RPBE. In rev-vdW-DF2, all of them were too strong. RPBE's error is mostly that of NH₃ and two alkanes, which it binds too weakly or not at all. In rev-vdW-DF2, 7 differences between them of over 0.2 eV (0.61 on average) were 25% off, and 100% had the right sign. So rev-vdW-DF2 missed our pass mark (0.2 eV and 25%, with differences under 50% off and 85% right in sign). Trends between faces are barely tested. No measured case had a halogen, a precursor or a large ligand, or was on Mo or a compound.", "A random 75 early fragments were searched again, about three times as hard and from another seed. In rev-vdW-DF2 that found a state over 0.1 eV lower (3% of a mean formation energy) in 6 of them, by at most 0.8 eV. The larger ones among them had had about 50 to 65 starts on PET-MAD, where later ones have 112."], "first_starts_that_became_something_else_on_PET-MAD": {"CH3CH2CH2C* + H*": 3, "cyclo[CH(CH3)CH2CH2]*": 1, "CH3CH2CHCH2*": 1}, "formation_energy_eV": {"reaction": "4 CH4(g) → CH3CH2CH2CH* + 4 H2(g)", "rev-vdW-DF2": 2.0, "r²SCAN+rVV10": 2.17, "optB88-vdW": 2.06, "RPBE": 3.4, "range": "1.40 eV, 58% of their mean size (0.17 eV without RPBE)", "signs": "agree"}, "in_rev-vdW-DF2": {"bonded": "C to 3 Ru; H to 1 Ru", "bonds_to_the_slab_Å": {"C1–Ru(s)": [2.08, 2.08, 2.18], "H2–Ru(s)": [1.75]}, "own_bonds_Å": {"C1–H2": 1.25, "C1–C3": 1.53, "C3–C6": 1.54, "C6–C9": 1.52}, "bader_charge_e": -0.39, "bader_charges_e": {"C1": -0.46, "C3": 0.06, "C6": 0.05, "C9": 0.02}, "work_function_eV": {"clean": 5.3, "with_it": 4.75}, "d_band_centre_of_the_bonded_atoms_when_clean_eV": -1.46, "largest_move_of_a_slab_atom_Å": 0.1, "wavenumbers_cm-1": "53 60 103 143 184 241 307 366 405 491 589 746 828 856 956 1038 1045 1054 1193 1224 1280 1319 1359 1405 1419 1436 1437 1443 1797 2891 2894 2913 2951 2956 2971 3006", "poses_and_their_eV_above_it_on_the_structures_mesh": [["C to 3 Ru; H to 1 Ru", 0.0], ["C to 3 Ru; H to 1 Ru (×2); C to 1 Ru", 0.03], ["C to 3 Ru; H to 1 Ru", 0.04]], "structure_Å": "C1 0.00 0.00 1.44; H2 -1.06 -0.61 1.71; C3 0.43 0.27 2.87; H4 0.37 -0.67 3.45; H5 1.50 0.57 2.86; C6 -0.39 1.36 3.59; H7 -0.26 2.32 3.04; H8 0.06 1.51 4.59; C9 -1.87 1.05 3.73; H10 -2.04 0.07 4.20; H11 -2.38 1.82 4.33; H12 -2.38 1.03 2.74; Ru(s) 1.33 -0.86 0.08; Ru(s) -0.07 1.58 0.07; Ru(s) -1.43 -0.83 0.02"}, "run_times": ["a search for a fragment's poses with the learned potential PET-MAD (76 atoms): 189 s on 16 vCPUs (AMD EPYC).", "relaxations with a learned potential, and not DFT (76 atoms): 19 s on one shared H100.", "rev-vdW-DF2 relaxation of a slab, 6 runs (64 to 76 atoms): 29 to 188 s each on 16 vCPUs (AMD EPYC).", "rev-vdW-DF2 single point on a slab, with a search for lower electronic states, 4 runs (64 to 76 atoms): 18 to 319 s each on 16 vCPUs (AMD EPYC).", "r²SCAN+rVV10 single point on a slab, with a search for lower electronic states, 2 runs (64 to 76 atoms): 115 to 147 s each on 16 vCPUs (AMD EPYC).", "optB88-vdW single point on a slab, with a search for lower electronic states, 2 runs (64 to 76 atoms): 35 to 46 s each on 16 vCPUs (AMD EPYC).", "RPBE single point on a slab, with a search for lower electronic states, 2 runs (64 to 76 atoms): 31 to 40 s each on 16 vCPUs (AMD EPYC).", "rev-vdW-DF2 force constants of an adsorbate by finite differences in the DFT code, 2 runs (76 atoms): 481 to 579 s each on 16 vCPUs (AMD EPYC)."]}